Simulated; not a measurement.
{"formula": "KTiCl3", "space_group": "P1", "property": "surface energy and band edges", "of": {"face": "(0 0 1)", "terminations": ["half a plane of Cl, with half a plane of Cl at 0.26 Å, Cl at 1.56 Å, KTi2 at 1.85 Å, K at 1.98 Å and Cl at 2.25 Å beneath it as cut", "half a plane of Cl, with half a plane of Cl at 0.35 Å, Cl at 1.62 Å, KTi2 at 1.90 Å, K at 2.02 Å and Cl at 2.36 Å beneath it as cut"]}, "method": {"name": "r²SCAN+U+rVV10 (U = 1.4 eV on Ti) on a slab", "program": "dft"}, "notes": ["The cut isn't flat, but goes round some atoms.", "The cut breaks 13.4 K–Cl (3.18 to 3.71 Å) bonds per nm², for the two new faces together.", "The slab's two sides differ, so its energy and stress are their means, and any pair of numbers is in the order of the terminations.", "The slab is bare and stoichiometric. A learned potential (PET-OMat) chose its cut and starting positions, from which r²SCAN+U+rVV10 relaxed it, with its middle held.", "The remaining notes are on the crystal's structure and ground state.", "In our tests on five chlorides and bromides, the gap in r²SCAN with a U was up to 1.5 eV too narrow.", "r²SCAN+U+rVV10 can choose the wrong magnetic order, or give one to a crystal that really has none.", "With a U, an order of the d orbitals can distort a crystal far more than it really does."], "caution": "Some of these results are doubtful; see the notes after them.", "structure": {"cell": {"a": 6.321, "b": 11.806, "c": 11.939, "alpha": 60.59, "beta": 89.99, "gamma": 89.98}, "sites": [["K", "1a", 0, 0, 0], ["K", "1a", 0.0004, 0.3388, 0.3195], ["K", "1a", 0.0103, 0.6608, 0.6597], ["K", "1a", 0.4973, 0.3238, 0.6746], ["K", "1a", 0.4965, 0.6643, 0.9899], ["K", "1a", 0.5065, 0.0061, 0.3323], ["Ti", "1a", 0.1582, 0.3316, 0.9967], ["Ti", "1a", 0.3642, 0.9998, 0.6623], ["Ti", "1a", 0.3716, 0.6654, 0.3292], ["Ti", "1a", 0.6447, 0.3322, 0.9959], ["Ti", "1a", 0.8502, 0.9989, 0.6634], ["Ti", "1a", 0.8572, 0.6645, 0.3303], ["Cl", "1a", 0.1079, 0.0328, 0.484], ["Cl", "1a", 0.1077, 0.1441, 0.7], ["Cl", "1a", 0.1091, 0.8176, 0.8087], ["Cl", "1a", 0.1146, 0.6912, 0.1525], ["Cl", "1a", 0.1153, 0.8169, 0.3577], ["Cl", "1a", 0.1165, 0.4848, 0.4802], ["Cl", "1a", 0.3999, 0.506, 0.833], ["Cl", "1a", 0.4005, 0.1677, 0.9835], ["Cl", "1a", 0.4008, 0.3239, 0.1692], ["Cl", "1a", 0.6071, 0.9754, 0.8428], ["Cl", "1a", 0.608, 0.8439, 0.6343], ["Cl", "1a", 0.609, 0.1814, 0.5091], ["Cl", "1a", 0.6152, 0.5207, 0.2862], ["Cl", "1a", 0.6146, 0.6279, 0.5135], ["Cl", "1a", 0.6158, 0.8503, 0.1843], ["Cl", "1a", 0.8998, 0.1598, 0.1578], ["Cl", "1a", 0.9002, 0.4937, 0.0071], ["Cl", "1a", 0.9007, 0.3407, 0.8264]], "relaxed_in": "r²SCAN+U+rVV10 (U = 1.4 eV on Ti)", "starting_structure": "a calculated one from the Materials Project", "slab": {"atoms": 120, "thickness_A": 20.8, "surface_cell": {"a": 12.64, "b": 13.39, "gamma": 118.1}}}, "values": {"mean_surface_energy_J_per_m2": null, "ionisation_energy_eV": null, "electron_affinity_eV": null}, "ground_state": {"method": "r²SCAN+U+rVV10", "program": "dft", "energy_above_hull_meV_per_atom": 10, "magnetic_order": "antiferromagnetic", "kind_of_order_is_decided_in_this_method": false}, "notes_on_the_results": {"notes": ["More than 3.5 Å below the face, neighbouring atoms move 1.2 Å against each other as the slab relaxes, so it may no longer be a piece of this crystal. So its figures are unreliable, and none is given as a value.", "In the slab, the orbitals that have a U started from the crystal's own filling. The free atoms were slightly shaken. Some or all of the outer Ti ions ended in another filling than the crystal's. The outer ions' other fillings weren't searched, and one may lie lower.", "The remaining notes are on the crystal's structure and ground state.", "The crystal's relaxation began in space group P6_3 with 30 atoms in the primitive cell, and didn't keep that symmetry.", "Started from a learned potential's guess instead, DFT relaxes the crystal into another form, with space group P1 and 25.73 Å³ per atom, which is 6 meV per atom lower.", "The crystal lies 10 meV per atom above another structure of this formula, one from our own calculations in space group Pnma."], "on_the_method": {"known_error": "None applies, since it gives no value."}}, "run_times": {"this_property": ["The learned potential PET-OMat, first guess at the structure, which DFT may not use (60 atoms): 15 s on 4 vCPUs (AMD EPYC).", "The learned potential PET-OMat, screening and relaxations of candidate slabs, 6 runs: from 11 s (at most 96 atoms) to 8.7 min (at most 200 atoms, 12 faces) on 16 vCPUs (Intel Xeon), summing to 15 min.", "r²SCAN+U+rVV10 single point, 15 runs (spin-polarised): from 63 s (60 atoms, 10 k-points) to 19 min (180 atoms, 4 k-points, cell with vacuum) on 16 vCPUs (AMD EPYC), summing to 83 min.", "r²SCAN+U+rVV10 single point, 3 runs (spin-polarised): from 6.6 min (60 atoms, 165 k-points) to 3.6 h (180 atoms, 15 k-points, cell with vacuum) on 32 vCPUs, summing to 4.0 h.", "r²SCAN+U+rVV10 relaxation in a fixed cell, 4 runs (spin-polarised): from 2.4 min (60 atoms, 10 k-points, 5 steps) to 10 min (120 atoms, 2 k-points, cell with vacuum, 5 steps) on 16 vCPUs, summing to 20 min.", "r²SCAN+U+rVV10 relaxation in a fixed cell, 5 runs (spin-polarised, cell with vacuum): from 6.5 min (180 atoms, 2 k-points, 5 steps) to 21 min (120 atoms, 4 k-points, 10 steps) on 32 vCPUs, summing to 74 min.", "r²SCAN+U+rVV10 single point with band energies, 2 runs (spin-polarised): 54 s (60 atoms, 8 k-points, bands at 1 k-point) and 13 min (180 atoms, 2 k-points, bands at 10 k-points, cell with vacuum) on 16 vCPUs (AMD EPYC).", "HSE06 single point with band energies (60 atoms, 4 k-points, bands at 2 k-points, spin-polarised): 4.1 min on 32 vCPUs (AMD EPYC).", "HSE06 single point, with its SCF unconverged, 2 runs (120 atoms, 1 k-point, spin-polarised, cell with vacuum): 8.9 to 18 min each on 32 vCPUs.", "Together these used 220 vCPU-hours.", "These runs were for 6 cuts of its faces together."]}}